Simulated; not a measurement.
{"formula": "KFeH4P4O14", "space_group": "P-1", "property": "dielectric response", "method": {"name": "r²SCAN+U+rVV10 (U = 2.5 eV on Fe) finite displacements for the vibrations and the Born charges, by forces and Berry phases, and HSE06 perturbation theory for the electronic permittivity, at 0 K, in its magnetic order", "program": "dft", "known_error": "In our tests of this method on magnetic insulators in which HSE06 gave a value, most of them with a U, the electronic permittivity was typically 5% from the measured one (12 crystals, whose mean errors reached 10%), and the static one typically 7% (15, many measured at room temperature, whose mean errors reached 21%), but no tested crystal was molecular or hydrogen-bonded or was made of layers or chains."}, "notes": ["Perturbation theory here doesn't take r²SCAN with spin, so the electronic permittivity is HSE06's, on the same structure.", "Any group that turns in the real crystal, and would add to the static permittivity, is held here in one orientation.", "The indices and the reflectance, at normal incidence, hold well below the gap and above the vibrations, and the polarisability is by Clausius and Mossotti's relation. A single permittivity is a mean over directions, and the single index and the reflectance follow from the mean electronic permittivity. The principal indices are listed lowest first, and the birefringence is their spread.", "Tensors have x along a and y in the plane of a and b, and a Born tensor is that of the atom at its site's listed position, with a row for each direction of the field. An element's sites are numbered in the structure's order.", "The listed frequencies are harmonic, at Γ and transverse, with each degenerate set given once. Stability away from Γ wasn't calculated.", "The remaining notes are on the crystal's structure and ground state.", "In our tests on oxides, the gap in r²SCAN with a U missed measured ones by 0.5 eV on average, and was about as often too wide as too narrow.", "r²SCAN+U+rVV10 can choose the wrong magnetic order, or give one to a crystal that really has none."], "caution": "Some of these results are doubtful; see the notes after them.", "structure": {"cell": {"a": 4.953, "b": 7.377, "c": 7.704, "alpha": 82.73, "beta": 83.56, "gamma": 75.21}, "sites": [["K", "1a", 0, 0, 0], ["Fe", "1c", 0, 0.5, 0], ["H", "2i", 0.115, 0.7897, 0.4205], ["H", "2i", 0.3096, -0.0082, 0.6147], ["P", "2i", 0.3192, 0.2332, 0.32], ["P", "2i", 0.4184, 0.611, 0.2371], ["O", "2i", 0.1762, 0.2657, 0.1518], ["O", "2i", 0.1711, 0.1566, 0.482], ["O", "2i", 0.2596, 0.6361, 0.0751], ["O", "2i", 0.2716, 0.4096, 0.7992], ["O", "2i", 0.3016, 0.7797, 0.3474], ["O", "2i", 0.3578, 0.433, 0.3613], ["O", "2i", 0.3799, 0.8939, 0.7147]], "relaxed_in": "r²SCAN+U+rVV10 (U = 2.5 eV on Fe)", "starting_structure": "a calculated one from the Open Quantum Materials Database"}, "values": {"static_permittivity": 6.02, "electronic_permittivity": 2.56, "ionic_permittivity": 3.46, "refractive_index": 1.6, "principal_refractive_indices": [1.555, 1.613, 1.631], "birefringence": 0.076, "reflectance_below_the_gap": 0.053, "electronic_polarisability_Å3_per_formula_unit": 22.0, "static_permittivity_tensor": [[6.28, -0.59, -0.18], [-0.59, 5.84, -0.63], [-0.18, -0.63, 5.93]], "electronic_permittivity_tensor": [[2.62, -0.07, 0], [-0.07, 2.47, -0.07], [0, -0.07, 2.59]], "born_charges_e": [{"site": "K", "mean": 1.24, "tensor": [[1.07, 0.03, -0.09], [-0.04, 1.51, 0.05], [0, 0.07, 1.14]]}, {"site": "Fe", "mean": 3.59, "tensor": [[4.27, -0.48, -0.41], [-0.1, 2.83, -0.15], [0.56, -0.21, 3.66]]}, {"site": "H1", "mean": 0.94, "tensor": [[1.31, -0.26, -0.63], [-0.48, 0.51, 0.34], [-0.92, 0.27, 1.01]]}, {"site": "H2", "mean": 0.94, "tensor": [[0.51, -0.32, 0.39], [-0.32, 1.24, -0.83], [0.3, -0.69, 1.06]]}, {"site": "P1", "mean": 3.56, "tensor": [[3.27, 0.21, 0.34], [-0.19, 3.6, -0.52], [0.24, -0.79, 3.81]]}, {"site": "P2", "mean": 3.7, "tensor": [[4.15, -0.14, 0.27], [0.05, 3.29, 0.18], [-0.37, 0.33, 3.67]]}, {"site": "O1", "mean": -1.67, "tensor": [[-1.39, 0.25, -0.71], [0.24, -1.44, 0.62], [-0.71, 0.62, -2.17]]}, {"site": "O2", "mean": -1.75, "tensor": [[-1.57, 0.13, 0.44], [0.2, -1.46, 0.56], [0.63, 0.51, -2.23]]}, {"site": "O3", "mean": -1.7, "tensor": [[-2.19, -0.3, -0.81], [-0.22, -1.17, -0.12], [-0.71, -0.18, -1.73]]}, {"site": "O4", "mean": -1.7, "tensor": [[-2.59, 0.45, 0.68], [0.25, -0.99, -0.24], [0.71, -0.31, -1.53]]}, {"site": "O5", "mean": -1.55, "tensor": [[-1.42, 0.3, 0.37], [0.39, -1.59, -0.7], [0.55, -0.71, -1.63]]}, {"site": "O6", "mean": -1.66, "tensor": [[-1.25, -0.72, 0.01], [-0.68, -2.4, 0.36], [0.17, 0.53, -1.33]]}, {"site": "O7", "mean": -1.52, "tensor": [[-1.49, 0.61, -0.09], [0.82, -1.77, 0.39], [-0.17, 0.47, -1.32]]}], "infrared_active_frequencies_cm-1": [76, 90, 105, 135, 170, 174, 205, 227, 240, 266, 282, 287, 323, 345, 368, 393, 481, 502, 525, 544, 573, 591, 722, 805, 926, 949, 993, 1010, 1063, 1087, 1123, 1167, 1199, 1293, 2672, 2920], "permittivity_that_each_adds": [0.1, 0.15, 0.12, 0.07, 0.17, 0.02, 0.41, 0.52, 0.03, 0.01, 0.24, 0.06, 0.02, 0.05, 0.08, 0.05, 0.08, 0.15, 0.07, 0.17, 0.05, 0.02, 0.02, 0.05, 0.1, 0.03, 0.05, 0.0, 0.15, 0.09, 0.11, 0.07, 0.01, 0.02, 0.07, 0.06], "other_optical_frequencies_cm-1": [75, 97, 138, 165, 171, 211, 232, 248, 288, 296, 345, 356, 402, 464, 495, 518, 522, 533, 602, 746, 766, 923, 948, 985, 1014, 1061, 1089, 1124, 1211, 1220, 1341, 2689, 2816], "highest_polar_longitudinal_frequency_cm-1": 3017}, "ground_state": {"method": "r²SCAN+U+rVV10", "program": "dft", "energy_above_hull_meV_per_atom": 0, "magnetic_order": "antiferromagnetic"}, "notes_on_the_results": {"notes": ["Light that passes straight through the layers has indices of 1.562 and 1.626, which differ by 0.064.", "For a field straight across the layers the static permittivity is 5.93. Of the 3.46 that the ions add to the mean permittivity, 0.52 comes from the vibration at 227 cm⁻¹ (kinetic energy 66% O and 25% Fe) and 0.41 from that at 205 cm⁻¹ (63% O and 25% Fe). The lowest vibration that adds 0.1 or more is at 90 cm⁻¹ (65% K and 27% O), and adds 0.15. The polar vibrations' mean frequency, weighted by what each adds and taken over inverse squares, is 223 cm⁻¹. That leaves out those under 90 cm⁻¹, which together add only 0.10.", "The lowest optical vibration's kinetic energy is 83% O and 16% P, and the highest one's 93% H.", "A proton lies in a short hydrogen bond, which harmonic vibrations describe poorly.", "The structure's symmetry forbids piezoelectricity.", "For comparison, the crystal was relaxed again and calculated wholly in PBEsol, with a U of 3.5 eV on Fe, without dispersion forces. Its volume there is 4.8% larger. Its gap on the k-mesh is then 2.55 eV. That gives a mean electronic permittivity of 2.78 and a static one of 6.93, with the lowest vibration at 61 cm⁻¹. That relaxation, and any run in PBEsol with phonons or Berry phases, count in this record's times, but not in its values."]}, "run_times": {"this_property": ["r²SCAN+U+rVV10 finite-difference Γ-point phonons with their ground state (48 atoms, 18 k-points, spin-polarised): 22 min on 16 vCPUs (AMD EPYC).", "r²SCAN+U+rVV10 single point with Berry-phase polarisation, 73 runs (48 atoms, 3×3×3 k-mesh, spin-polarised): 14 to 40 s each on 16 vCPUs (AMD EPYC), summing to 38 min.", "HSE06 single point (48 atoms, 8 k-points, spin-polarised): 38 s on 16 vCPUs (AMD EPYC).", "HSE06 DFPT permittivity and Born charges with their ground state (48 atoms, 8 k-points, further k-points of its own for the field's response, spin-polarised): 10 min on 32 vCPUs (AMD EPYC).", "PBEsol+U single point (48 atoms, 18 k-points, spin-polarised): 12 s on 16 vCPUs (AMD EPYC).", "PBEsol+U relaxation, 2 runs (48 atoms, spin-polarised): 30 s (18 k-points, 12 steps) and 51 s (75 k-points, 2 steps) on 16 vCPUs (AMD EPYC).", "PBEsol+U single point with band energies, 2 runs (48 atoms, 75 k-points, spin-polarised): 64 s (bands at 45 k-points) and 78 s (bands at 86 k-points) on 16 vCPUs (AMD EPYC).", "PBEsol+U DFPT Γ-point phonons, permittivity and Born charges with their ground state (48 atoms, 32 k-points, further k-points of its own for the field's response, spin-polarised): 8.9 min on 16 vCPUs (AMD EPYC).", "Together these used 25 vCPU-hours."]}}